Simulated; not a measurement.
{"formula": "ScGeSbO6", "space_group": "P4_2nm", "property": "orbital make-up of the electronic states", "method": {"name": "r²SCAN, with Löwdin's projections of the states", "program": "our DFT code", "known_error": "In our tests on 61 crystals, our DFT code and VASP agreed within 0.05 eV on a centre and 1 point on a share nine times in ten, but another choice of orbitals often changes a share by 10 to 60% of itself, and typically moves a centre by 0.1 eV, or by 0.3 for an early metal's d and 0.7 for a metal's p."}, "notes": ["Our DFT code projects the states on free atoms' orbitals, made orthogonal by Löwdin's method, and our own script averages over energy, so counts and shares are approximate.", "A shell's centre is the mean energy of the middle 80% of its filled states, over all its element's atoms, and its marks are the means around their 10% and 90% points. Its count includes its share of the bonds, so a formally empty shell has one too.", "What a shell has below the lowest energy that is counted, as in the 2s bands of N, O and F, is left out, so its count can be short.", "Energies are from the valence-band top, and states are counted down to −12 eV, or −17 for Ge 4s and Sb 5s. A shell may have gaps between its marks, so its centre is a mean and needn't be a level. Weight in a distant band can pull a mark far out, and the centre too.", "The shares of the highest filled and the lowest empty state are means over any states that are degenerate with them. Those within 0.3 eV can differ, since a flatter band nearby can outweigh that state.", "The rest of the states lies in shells that aren't named, such as most elements' outer s, or in no orbital, as between the atoms. Most metals' empty p shells aren't projected on, so their neighbours' counts and shares take in part of that weight.", "The d shell of Sc is wide enough to take in part of the neighbours' states, so its weight in the filled states can be too high.", "These states are calculated without spin–orbit coupling, which would split Sb 5p.", "The remaining notes are on the crystal's structure and ground state.", "The gap in r²SCAN is typically 20 to 30% too narrow, by our tests."], "values": {"filled_shells": {"Sc 3d": {"electrons_per_atom": 1.1, "centre_eV": -3.18, "lower_mark_eV": -6.1, "upper_mark_eV": -1.4}, "Ge 4s": {"electrons_per_atom": 0.6, "centre_eV": -8.09, "lower_mark_eV": -9.6, "upper_mark_eV": -5.7}, "Ge 4p": {"electrons_per_atom": 0.9, "centre_eV": -4.96, "lower_mark_eV": -6.8, "upper_mark_eV": -3.2}, "Sb 5s": {"electrons_per_atom": 0.7, "centre_eV": -8.55, "lower_mark_eV": -9.7, "upper_mark_eV": -5.9}, "Sb 5p": {"electrons_per_atom": 1.1, "centre_eV": -5.05, "lower_mark_eV": -6.8, "upper_mark_eV": -3.1}, "O 2p": {"electrons_per_atom": 5.0, "centre_eV": -2.81, "lower_mark_eV": -6.3, "upper_mark_eV": -1.0}}, "shares_within_0.3_eV_of_the_valence_band_top_percent": {"O 2p": 99, "the rest": 1}, "shares_within_0.3_eV_of_the_conduction_band_bottom_percent": {"O 2p": 26, "Sb 5s": 25, "Ge 4s": 16, "the rest": 32}, "shares_of_the_highest_filled_state_percent": {"O 2p": 99}, "shares_of_the_lowest_empty_state_percent": {"Sb 5s": 25, "O 2p": 23, "Ge 4s": 17, "the rest": 35}}, "structure": {"cell": {"a": 4.631, "c": 9.16}, "sites": [["Sc", "2a", 0, 0, 0], ["Ge", "2a", 0, 0, 0.332], ["Sb", "2a", 0, 0, 0.6668], ["O", "4c", 0.184, 0.184, 0.4934], ["O", "4c", 0.1955, 0.1955, 0.1784], ["O", "4c", 0.2069, 0.2069, 0.8257]], "relaxed_in": "r²SCAN", "starting_structure": "a calculated one from the Alexandria database"}, "ground_state": {"method": "r²SCAN", "program": "our DFT code", "energy_above_hull_meV_per_atom": 48, "magnetic_order": "none"}, "notes_on_the_results": {"notes": ["The remaining notes are on the crystal's structure and ground state.", "The crystal lies 48 meV per atom above another structure of this formula, one from our own calculations in space group P321."]}, "run_times": {"this_property": ["Our DFT code, r²SCAN single point with density of states (18 atoms, 108 k-points, 864-point k-mesh for the density of states): 25 s on 16 vCPUs (AMD EPYC)."]}}